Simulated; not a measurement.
{"material": "amorphous Hf₀.₉Mg₀.₁O₁.₃₈N₀.₃₅ on SiGe", "family": "amorphous insulators on silicon, germanium and other cubic channels", "design": {"channel": "SiGe", "host": "Hf", "guest": "Mg", "share": 0.1, "nitrogen": 0.2}, "what": "one cell of amorphous Hf₀.₉Mg₀.₁O₁.₃₈N₀.₃₅", "formula": "Hf36Mg4N14O55", "method": "Quenched from the melt with the learned potential PET-MAD, which also gave the vibrations, and relaxed with its cell in r²SCAN (our DFT code). The gap with vibrations is from one snapshot, so its difference from the gap at rest is noisy. A gap is at Γ. It passes over one filled level for every 20 anions, and up to as many empty ones that are spread over fewer than ten atoms. The optical permittivity is from r²SCAN in VASP.", "check_against_measurements": {"summary": "This method failed its check, against internal photoemission from one group on 12 channels and photoemission from seven groups on silicon. Between channels, a change in the insulator's conduction edge over the channel's valence edge was 0.68 eV off (root mean square), where 0.5 was allowed and predicting no change gives 0.70. A change of insulator was 0.69 eV off for electrons, against 0.64, and 0.87 for holes, against 0.92. Without silica, both were about twice as far off as predicting no change. Against internal photoemission, the conduction edges of insulators other than silica lay 0.5 eV too low on silicon, on average, and 0.5 eV too high on germanium. Barriers for holes were 0.7 eV too high on average, and Al₂O₃'s and HfO₂'s on silicon 0.9 to 2.3 eV too high. Nine of the alloy channels weren't compared, SiGe among them. The channel's gap, which the barrier for electrons subtracts, is unchecked, as are the density, the permittivity and the bonds.", "properties": {}}, "caveats": ["By our own rule, a cell is partly crystallised if its cations' strongest Bragg peak is over half a perfect crystal's. Glassy ones have 0.15 to 0.4 of it, and some lie between.", "The hybrid's gaps of these glasses can miss those of real films by about 2 eV either way. Silica's is 9.9 eV against a measured 8.9 (Afanas'ev and Stesmans, 2000)."], "quench_ps": 13.8, "partly_crystallised": false, "density_g_cm3": 9.204, "optical_permittivity_zz": 4.756, "gap_ev": {"r2scan": 3.613, "hse06": 4.457, "dielectric_dependent_pbe0": 4.881, "dielectric_dependent_pbe0_with_vibrations": 4.538}, "cations": {"Hf": {"anions_around": 6.444, "median_bond_angstrom": 2.126}, "Mg": {"anions_around": 5.5, "median_bond_angstrom": 2.109}}, "largest_force_left_ev_angstrom": 0.062, "structure_from_learned_potential": {"lattice_angstrom": [[11.091, 0.0, 0.0], [0.0, 11.091, 0.0], [0.0, 0.0, 11.091]], "sites_fractional": [["Hf", 0.271, 0.2879, 0.8992], ["O", 0.5082, 0.5966, 0.4007], ["N", 0.1046, 0.5982, 0.6809], ["Hf", 0.2862, 0.8887, 0.4998], ["Hf", 0.0006, 0.249, 0.2017], ["Hf", 0.2895, 0.6339, 0.6509], ["O", 0.1942, 0.2393, 0.4805], ["Hf", 0.1073, 0.8247, 0.2388], ["Hf", 0.3777, 0.281, 0.2123], ["O", 0.3667, 0.9468, 0.9289], ["Hf", 0.7748, 0.4603, 0.6131], ["N", 0.2464, 0.6984, 0.481], ["O", 0.0825, 0.9407, 0.8443], ["Hf", 0.019, 0.2806, 0.5435], ["Hf", 0.1288, 0.0966, 0.7586], ["Hf", 0.561, 0.9069, 0.5484], ["Hf", 0.3929, 0.9792, 0.7542], ["O", 0.6146, 0.5119, 0.941], ["Hf", 0.3255, 0.2854, 0.6013], ["O", 0.7626, 0.1253, 0.7774], ["O", 0.2376, 0.5647, 0.2755], ["O", 0.6841, 0.5715, 0.7299], ["O", 0.8131, 0.5885, 0.0556], ["Hf", 0.139, 0.5066, 0.1217], ["O", 0.9382, 0.6837, 0.872], ["O", 0.9844, 0.1594, 0.8591], ["Hf", 0.0586, 0.4528, 0.7889], ["O", 0.2837, 0.7825, 0.1897], ["O", 0.0529, 0.6738, 0.1159], ["N", 0.1559, 0.9388, 0.3834], ["N", 0.4638, 0.7273, 0.945], ["O", 0.9369, 0.389, 0.6673], ["O", 0.7142, 0.2983, 0.0235], ["O", 0.8262, 0.2297, 0.5484], ["Hf", 0.65, 0.1894, 0.6419], ["O", 0.8745, 0.9186, 0.9491], ["O", 0.4768, 0.9521, 0.152], ["N", 0.3313, 0.1041, 0.2567], ["O", 0.4924, 0.2829, 0.6872], ["Hf", 0.4657, 0.5504, 0.0389], ["O", 0.1478, 0.4126, 0.9552], ["O", 0.317, 0.1496, 0.7508], ["N", 0.4281, 0.8107, 0.657], ["Mg", 0.1736, 0.115, 0.341], ["Hf", 0.5841, 0.8331, 0.0593], ["O", 0.4806, 0.4305, 0.1755], ["N", 0.9586, 0.9018, 0.162], ["Mg", 0.0326, 0.9684, 0.5128], ["O", 0.4466, 0.8499, 0.3885], ["Hf", 0.5489, 0.4306, 0.7874], ["O", 0.657, 0.0096, 0.9964], ["O", 0.8909, 0.1588, 0.0647], ["Hf", 0.3716, 0.6889, 0.317], ["O", 0.0208, 0.8022, 0.5814], ["O", 0.6842, 0.7825, 0.8982], ["Hf", 0.7398, 0.9459, 0.8202], ["N", 0.6455, 0.3798, 0.5224], ["O", 0.2837, 0.589, 0.0361], ["O", 0.8665, 0.9662, 0.4559], ["O", 0.2235, 0.9579, 0.6567], ["N", 0.168, 0.3122, 0.7273], ["O", 0.3743, 0.2108, 0.0363], ["Hf", 0.4824, 0.0387, 0.3147], ["O", 0.032, 0.11, 0.611], ["O", 0.9012, 0.4259, 0.889], ["O", 0.1705, 0.9088, 0.06], ["O", 0.4504, 0.5706, 0.7264], ["O", 0.9916, 0.1799, 0.3731], ["Hf", 0.6989, 0.1385, 0.118], ["Hf", 0.8303, 0.8705, 0.2876], ["Hf", 0.7837, 0.4358, 0.1349], ["Hf", 0.0472, 0.6285, 0.4962], ["N", 0.1868, 0.3387, 0.2197], ["O", 0.6747, 0.8117, 0.662], ["Hf", 0.8293, 0.8, 0.56], ["Hf", 0.5552, 0.4283, 0.3752], ["O", 0.8058, 0.2613, 0.2538], ["Hf", 0.0444, 0.7804, 0.7651], ["O", 0.7354, 0.0268, 0.2589], ["Hf", 0.89, 0.7565, 0.0455], ["O", 0.8591, 0.6193, 0.5513], ["O", 0.4118, 0.0314, 0.5033], ["O", 0.712, 0.3401, 0.7573], ["Hf", 0.3004, 0.0456, 0.0789], ["Mg", 0.7859, 0.5724, 0.8834], ["O", 0.9654, 0.421, 0.1473], ["Hf", 0.0187, 0.0222, 0.0085], ["O", 0.6396, 0.0821, 0.4777], ["N", 0.0505, 0.4487, 0.4489], ["O", 0.186, 0.1273, 0.9463], ["O", 0.7003, 0.5029, 0.2744], ["O", 0.3001, 0.461, 0.5759], ["O", 0.6952, 0.8063, 0.4264], ["O", 0.2243, 0.7388, 0.8197], ["Hf", 0.8028, 0.1378, 0.3975], ["O", 0.5059, 0.6815, 0.1751], ["O", 0.5591, 0.1884, 0.2291], ["O", 0.9693, 0.7452, 0.3575], ["Hf", 0.8382, 0.2571, 0.8837], ["Hf", 0.5522, 0.7154, 0.7743], ["Hf", 0.2868, 0.7694, 0.9855], ["N", 0.7324, 0.7842, 0.1618], ["N", 0.3963, 0.3311, 0.3952], ["O", 0.876, 0.8839, 0.7171], ["Mg", 0.645, 0.674, 0.2949], ["O", 0.4086, 0.4094, 0.904], ["N", 0.5678, 0.0192, 0.7092], ["O", 0.1067, 0.1094, 0.1599], ["Hf", 0.222, 0.4205, 0.3888]]}, "structure_after_r2scan": {"lattice_angstrom": [[11.411, -0.29, 0.171], [-0.29, 10.811, 0.028], [0.171, 0.028, 11.123]], "sites_fractional": [["Hf", 0.2601, 0.298, 0.8681], ["O", 0.4962, 0.5771, 0.3848], ["N", 0.1252, 0.6047, 0.6836], ["Hf", 0.2787, 0.8926, 0.4907], ["Hf", 0.0044, 0.2454, 0.2124], ["Hf", 0.3017, 0.6322, 0.6348], ["O", 0.1886, 0.239, 0.4879], ["Hf", 0.1151, 0.8245, 0.2367], ["Hf", 0.3679, 0.294, 0.1959], ["O", 0.3606, 0.9656, 0.9415], ["Hf", 0.7804, 0.4482, 0.5952], ["N", 0.2482, 0.6932, 0.4677], ["O", 0.0829, 0.9393, 0.8489], ["Hf", 0.0238, 0.2961, 0.5633], ["Hf", 0.0946, 0.0983, 0.7553], ["Hf", 0.5424, 0.9165, 0.5675], ["Hf", 0.3429, 0.9601, 0.7597], ["O", 0.603, 0.5516, 0.8894], ["Hf", 0.3448, 0.2479, 0.5617], ["O", 0.7441, 0.1195, 0.7471], ["O", 0.2575, 0.563, 0.2669], ["O", 0.7325, 0.6054, 0.7032], ["O", 0.8022, 0.5706, 0.0478], ["Hf", 0.1498, 0.5019, 0.1239], ["O", 0.9649, 0.6516, 0.8749], ["O", 0.9292, 0.1048, 0.8589], ["Hf", 0.0459, 0.4644, 0.8059], ["O", 0.2972, 0.7967, 0.1876], ["O", 0.067, 0.6656, 0.1146], ["N", 0.1525, 0.9398, 0.382], ["N", 0.4681, 0.7435, 0.9494], ["O", 0.9333, 0.4218, 0.6728], ["O", 0.7164, 0.3021, 0.0486], ["O", 0.8325, 0.2776, 0.5303], ["Hf", 0.6156, 0.1841, 0.6536], ["O", 0.8886, 0.8859, 0.9621], ["O", 0.5719, 0.9863, 0.1727], ["N", 0.3413, 0.1013, 0.2262], ["O", 0.4587, 0.274, 0.7073], ["Hf", 0.4593, 0.5511, 0.0127], ["O", 0.1515, 0.4204, 0.9526], ["O", 0.279, 0.1369, 0.7379], ["N", 0.3971, 0.8208, 0.6372], ["Mg", 0.18, 0.1209, 0.3364], ["Hf", 0.6046, 0.8297, 0.0794], ["O", 0.479, 0.4365, 0.1494], ["N", 0.9663, 0.8889, 0.1697], ["Mg", 0.0301, 0.9563, 0.5201], ["O", 0.4469, 0.871, 0.388], ["Hf", 0.5359, 0.4389, 0.7427], ["O", 0.7138, 0.0684, 0.9786], ["O", 0.9044, 0.1599, 0.0815], ["Hf", 0.3825, 0.6965, 0.3089], ["O", 0.0014, 0.7818, 0.5828], ["O", 0.6842, 0.8158, 0.9113], ["Hf", 0.7859, 0.9566, 0.8334], ["N", 0.608, 0.3835, 0.5516], ["O", 0.2909, 0.5934, 0.033], ["O", 0.8641, 0.9473, 0.4755], ["O", 0.1844, 0.9448, 0.6405], ["N", 0.123, 0.3071, 0.7347], ["O", 0.3479, 0.2385, 0.0174], ["Hf", 0.4789, 0.064, 0.3175], ["O", 0.0001, 0.1096, 0.61], ["O", 0.8967, 0.3937, 0.9002], ["O", 0.1653, 0.9063, 0.0571], ["O", 0.4749, 0.6001, 0.6939], ["O", 0.9975, 0.1714, 0.3794], ["Hf", 0.7117, 0.1352, 0.1499], ["Hf", 0.8422, 0.8552, 0.3039], ["Hf", 0.8, 0.4246, 0.1556], ["Hf", 0.051, 0.6274, 0.4913], ["N", 0.1928, 0.335, 0.2266], ["O", 0.6622, 0.8387, 0.67], ["Hf", 0.8097, 0.7567, 0.5839], ["Hf", 0.5577, 0.4065, 0.3802], ["O", 0.8188, 0.2598, 0.2687], ["Hf", 0.0558, 0.7731, 0.7616], ["O", 0.7769, 0.0249, 0.2782], ["Hf", 0.9044, 0.732, 0.057], ["O", 0.8652, 0.592, 0.5121], ["O", 0.385, 0.0696, 0.4889], ["O", 0.6945, 0.3476, 0.77], ["Hf", 0.2687, 0.069, 0.061], ["Mg", 0.7867, 0.5374, 0.8739], ["O", 0.9783, 0.4238, 0.1595], ["Hf", 0.0097, 0.0158, 0.0195], ["O", 0.6424, 0.0862, 0.495], ["N", 0.0681, 0.4455, 0.4477], ["O", 0.1523, 0.1475, 0.939], ["O", 0.7028, 0.4885, 0.2884], ["O", 0.3153, 0.4464, 0.5733], ["O", 0.7141, 0.7646, 0.4307], ["O", 0.2379, 0.7714, 0.824], ["Hf", 0.8228, 0.1247, 0.4256], ["O", 0.5154, 0.6915, 0.1751], ["O", 0.5804, 0.2162, 0.2621], ["O", 0.9919, 0.7298, 0.3481], ["Hf", 0.8019, 0.2341, 0.8928], ["Hf", 0.5733, 0.7199, 0.7982], ["Hf", 0.2925, 0.7796, 0.9935], ["N", 0.7467, 0.7721, 0.1696], ["N", 0.3949, 0.3115, 0.3848], ["O", 0.8791, 0.8471, 0.7343], ["Mg", 0.6473, 0.6589, 0.297], ["O", 0.3976, 0.4354, 0.8733], ["N", 0.508, 0.0337, 0.7023], ["O", 0.1095, 0.1053, 0.1635], ["Hf", 0.2355, 0.4301, 0.3997]]}, "run_times": ["r²SCAN and HSE06 on the channel's crystal in our DFT code (8 atoms): 40 s on 16 vCPUs (AMD EPYC).", "melt, quench and vibrations of the glass with PET-MAD, 6 runs (109 atoms): 1,259 to 2,112 s each on 4 vCPUs (AMD EPYC, Intel Xeon).", "r²SCAN relaxation of the glass in our DFT code, 6 runs (109 atoms): 216 to 1,172 s each on 16 vCPUs (AMD EPYC, Intel Xeon).", "levels of the glass in our DFT code, once with HSE06 and twice with dielectric-dependent PBE0, 6 runs (109 atoms): 766 to 1,844 s each on 16 vCPUs (Intel Xeon).", "melt and quench of the insulator on the channel with PET-MAD, 10 runs (223 atoms): 515 to 1,084 s each on 16 vCPUs (AMD EPYC, Intel Xeon).", "r²SCAN relaxation of the stack in our DFT code, 10 runs (223 atoms): 177 to 612 s each on 16 vCPUs (AMD EPYC, Intel Xeon)."]}